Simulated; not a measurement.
{"formula": "PtCu5Zn6", "space_group": "Cmmm", "property": "orbital make-up of the electronic states", "method": {"name": "r²SCAN, with Löwdin's projections of the states", "program": "our DFT code", "known_error": "In our tests on 61 crystals, our DFT code and VASP agreed within 0.05 eV on a centre and 1 point on a share nine times in ten, but another choice of orbitals often changes a share by 10 to 60% of itself, and typically moves a centre by 0.1 eV, or by 0.3 for an early metal's d and 0.7 for a metal's p."}, "notes": ["Our DFT code projects the states on free atoms' orbitals, made orthogonal by Löwdin's method, and our own script averages over energy, so counts and shares are approximate.", "A shell's centre is the mean energy of the middle 80% of its filled states, over all its element's atoms, and its marks are the means around their 10% and 90% points. Its count includes its share of the bonds, so a formally empty shell has one too.", "In our tests against measurement (in arXiv:1505.05245 and arXiv:2007.11150), r²SCAN put the d states of Zn and Cd 1.6 to 3.2 eV too high.", "Energies are from the Fermi level, and states are counted down to −12 eV, or −17 for Zn 3d. A shell may have gaps between its marks, so its centre is a mean and needn't be a level. Weight in a distant band can pull a mark far out, and the centre too.", "Densities of states are of both spins, and are converged to about 5%, except beside narrow peaks and in dips. Those at the Fermi level are averaged over about 0.1 eV, so beside a steep edge they take in its tail.", "These states are calculated without spin–orbit coupling, which would split Pt 5d."], "caution": "Some of these results are doubtful; see the notes after them.", "values": {"filled_shells": {"Pt 5d": {"electrons_per_atom": 9.4, "centre_eV": -3.64, "lower_mark_eV": -6.3, "upper_mark_eV": -1.9}, "Cu 3d": {"electrons_per_atom": 9.8, "centre_eV": -3.35, "lower_mark_eV": -4.6, "upper_mark_eV": -2.5}, "Zn 3d": {"electrons_per_atom": 10.0, "centre_eV": -7.72, "lower_mark_eV": -8.2, "upper_mark_eV": -7.0}}, "states_at_the_fermi_level_per_eV_per_atom": 0.26, "mean_states_per_eV_per_atom_in_ranges_from_the_fermi_level": {"−1.5 to 0 eV": 0.31, "−0.3 to 0 eV": 0.27, "0 to 0.3 eV": 0.25, "0 to 1.5 eV": 0.21}, "shares_at_the_fermi_level_percent": {"Cu 3d": 12, "Pt 5d": 7, "Zn 3d": 1, "the rest": 79}, "states_at_the_fermi_level_per_eV_per_atom_of_its_element": {"Pt 5d": 0.23, "Cu 3d": 0.077, "Zn 3d": 0.007}}, "structure": {"cell": {"a": 3.933, "b": 11.829, "c": 6.606}, "sites": [["Pt", "2a", 0, 0, 0], ["Cu", "2d", 0, 0, 0.5], ["Cu", "4i", 0, 0.3307, 0], ["Cu", "4j", 0, 0.3317, 0.5], ["Zn", "4l", 0, 0.5, 0.2587], ["Zn", "8n", 0, 0.1684, 0.2543]], "relaxed_in": "r²SCAN", "starting_structure": "a calculated one from the Alexandria database"}, "ground_state": {"method": "r²SCAN", "program": "our DFT code", "energy_above_hull_meV_per_atom": 17, "magnetic_order": "none"}, "notes_on_the_results": {"notes": ["Within 1.5 eV of the Fermi level the density of states, per eV and atom and averaged over about 0.1 eV, is highest (0.37) at −0.90 eV. Within 1.5 eV of the Fermi level it is lowest (0.17) at +1.20 eV.", "The rest of the states lies in shells that aren't named, such as most elements' outer s, or in no orbital, as between the atoms. At the Fermi level it is so large that the named shells are a poor description. Most metals' empty p shells aren't projected on, so their neighbours' counts and shares take in part of that weight.", "The remaining notes are on the crystal's structure and ground state.", "The crystal's relaxation began in space group P-1 with 12 atoms in the primitive cell, and ended within 0.03 Å of the higher symmetry of space group Cmmm."]}, "run_times": {"this_property": ["Our DFT code, r²SCAN single point with density of states (12 atoms, 600 k-points, 3,240-point k-mesh for the density of states): 97 s on 16 vCPUs (Intel Xeon)."]}}